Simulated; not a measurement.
{"formula": "ScOs3B4", "space_group": "Cmcm", "property": "electric field gradients and quadrupole couplings", "method": {"name": "r²SCAN", "program": "dft", "known_error": "These runs use's own PAW data, which differ from the ground state's."}, "notes": ["The gradients are for atoms at rest. Vzz is the tensor's principal value of largest size. A coupling is the size of eQVzz/h, for the isotope's tabulated quadrupole moment Q (Stone, IAEA, INDC(NDS)-0833, 2021). A site's number counts its element's sites in the structure's order.", "Spin–orbit coupling is left out, which can move the gradients at and beside Os. In our tests it moved some heavy elements' by next to nothing, and Bi's in Bi₂Se₃ by over half."], "caution": "Some of these results are doubtful; see the notes after them.", "structure": {"cell": {"a": 2.947, "b": 11.804, "c": 9.816}, "sites": [["Sc", "4a", 0, 0, 0], ["Os", "4c", 0, 0.4887, 0.25], ["Os", "8f", 0, 0.2986, 0.6083], ["B", "4c", 0, 0.1288, 0.25], ["B", "4c", 0, 0.8503, 0.25], ["B", "8f", 0, 0.3433, 0.1084]], "relaxed_in": "r²SCAN", "starting_structure": "a measured one from the Crystallography Open Database"}, "values": {"sites": {"Sc": {"Vzz_1e21_V_per_m2": 2.89, "asymmetry": 0.34, "isotope": "45Sc", "quadrupole_coupling_size_MHz": 15.4, "highest_NQR_line_MHz": 3.25}, "Os1": {"Vzz_1e21_V_per_m2": -14.9, "asymmetry": 0.96, "Vzz_axis": "along c", "isotope": "189Os", "quadrupole_coupling_size_MHz": 310, "highest_NQR_line_MHz": 178}, "Os2": {"Vzz_1e21_V_per_m2": -27.2, "asymmetry": 0.5, "Vzz_axis": "towards a neighbouring B", "isotope": "189Os", "quadrupole_coupling_size_MHz": 565, "highest_NQR_line_MHz": 294}, "B1": {"Vzz_1e21_V_per_m2": 0.35, "asymmetry": 0.78, "isotope": "11B", "quadrupole_coupling_size_MHz": 0.341, "highest_NQR_line_MHz": 0.187}, "B2": {"Vzz_1e21_V_per_m2": -1.17, "asymmetry": 0.04, "isotope": "11B", "quadrupole_coupling_size_MHz": 1.15, "highest_NQR_line_MHz": 0.573}, "B3": {"Vzz_1e21_V_per_m2": -0.94, "asymmetry": 0.75, "isotope": "11B", "quadrupole_coupling_size_MHz": 0.926, "highest_NQR_line_MHz": 0.505}}}, "ground_state": {"method": "r²SCAN", "program": "dft", "energy_above_hull_meV_per_atom": 27, "magnetic_order": "none"}, "notes_on_the_results": {"notes": ["By Löwdin's projections in the DFT code, Os1's d orbitals hold 6.92 electrons, and dxy + dx²−y² − (dxz + dyz)/2 − dz² is −0.40, with z along the axis of Vzz; Os2's d orbitals hold 6.84 electrons, and dxy + dx²−y² − (dxz + dyz)/2 − dz² is −0.14, with z along the axis of Vzz. These counts move charge from anions to cations, so they compare only between sites with like neighbours, and to about 0.03 electron. A positive imbalance makes Vzz more positive, but uneven p orbitals, which aren't counted, often outweigh it.", "At Sc, B1, B2 and B3, a coarser mesh of k-points may change the gradient by up to a quarter, or by 0.04 × 10²¹ V/m² where it is small.", "We haven't compared a gradient at Os1 and Os2 with measurement, so the known error doesn't cover it.", "Where the asymmetry is near 1, Vzz's sign and axis say little."]}, "run_times": {"this_property": ["r²SCAN single point with electric field gradients (16 atoms, 1,500 k-points): 57 s on 4 vCPUs (Intel Xeon).", "r²SCAN single point with electric field gradients on a coarser k-mesh as a check (16 atoms, 640 k-points): 52 s on 4 vCPUs (Intel Xeon).", "r²SCAN single point (16 atoms, 640 k-points): 13 s on 16 vCPUs (AMD EPYC).", "Together these used 11 vCPU-minutes."]}}